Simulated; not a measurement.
{"formula": "HC(NH2)2SnI3", "space_group": "Amm2", "property": "electronic permittivity and Born charges", "method": {"name": "HSE06 perturbation theory, with the ions held, on the structure from r²SCAN", "program": "dft", "known_error": "In our tests of HSE06 on 19 crystals without moments, the electronic permittivity was typically 2% from the measured one, and at worst 35% too low, but no tested crystal was molecular or hydrogen-bonded."}, "notes": ["The indices and the reflectance, at normal incidence, hold well below the gap and above the vibrations, and the polarisability is by Clausius and Mossotti's relation. A single permittivity is a mean over directions, and the single index and the reflectance follow from the mean electronic permittivity. The principal indices are listed lowest first, and the birefringence is their spread.", "Tensors have x along a and y in the plane of a and b, and a Born tensor is that of the atom at its site's listed position, with a row for each direction of the field. An element's sites are numbered in the structure's order.", "The values leave out spin–orbit coupling.", "The remaining notes are on the crystal's structure and ground state.", "With spin–orbit coupling a gap in r²SCAN is usually too narrow, so it needn't be nearer the real one than the gap without."], "caution": "Some of these results are doubtful; see the notes after them.", "values": {"electronic_permittivity": 5.98, "refractive_index": 2.44, "principal_refractive_indices": [2.397, 2.438, 2.498], "birefringence": 0.102, "reflectance_below_the_gap": 0.176, "electronic_polarisability_Å3_per_formula_unit": 38.3, "electronic_permittivity_tensor": [[6.24, 0, 0], [0, 5.74, 0], [0, 0, 5.94]], "born_charges_e": [{"site": "Sn", "mean": 5.09, "tensor": [[5.35, 0, 0], [0, 4.98, 0], [0, 0, 4.93]]}, {"site": "C", "mean": 1.22, "tensor": [[2.93, 0, 0], [0, 0.39, 0], [0, 0, 0.35]]}, {"site": "N", "mean": -1.04, "tensor": [[-1.79, 0, 0.65], [0, -0.69, 0], [-0.02, 0, -0.63]]}, {"site": "H1", "mean": 0.22, "tensor": [[0.17, 0, 0], [0, 0.21, 0], [0, 0, 0.28]]}, {"site": "H2", "mean": 0.51, "tensor": [[0.47, 0, 0.27], [0, 0.67, 0], [0.21, 0, 0.4]]}, {"site": "H3", "mean": 0.43, "tensor": [[0.3, 0, -0.11], [0, 0.44, 0], [-0.08, 0, 0.54]]}, {"site": "I1", "mean": -2.22, "tensor": [[-5.31, 0, 0], [0, -0.53, 0], [0, 0, -0.82]]}, {"site": "I2", "mean": -2.06, "tensor": [[-0.55, 0, 0], [0, -2.95, -2.07], [0, -2.07, -2.68]]}]}, "measured": ["The measured electronic permittivity is 8 ± 0.9, by infrared reflectance, on films (Lim et al., ACS Energy Letters, 2025).", "Measured on SnH5CI3N2 (Amm2): electronic permittivity 8 (film, doped, Drude-Lorentz fit of mid-infrared reflectance near 1710 cm-1)."], "structure": {"cell": {"a": 6.483, "b": 8.69, "c": 9.141}, "sites": [["Sn", "2a", 0, 0, 0], ["C", "2b", 0.5, 0, 0.475], ["N", "4c", 0.3226, 0, 0.5421], ["H", "2b", 0.5, 0, 0.3562], ["H", "4c", 0.1925, 0, 0.4817], ["H", "4c", 0.3104, 0, 0.6525], ["I", "2b", 0.5, 0, -0.015], ["I", "4d", 0, 0.2431, 0.2781]], "relaxed_in": "r²SCAN", "starting_structure": "a calculated one from the Materials Project"}, "ground_state": {"method": "r²SCAN", "program": "dft", "energy_above_hull_meV_per_atom": 58, "magnetic_order": "none"}, "notes_on_the_results": {"notes": ["Where the gap without exact exchange is narrow or closed, as it is here, HSE06's electronic permittivity can be far off.", "The structure's stability wasn't tested in HSE06. In r²SCAN a vibration at Γ is imaginary, at 147i cm⁻¹.", "The remaining notes are on the crystal's structure and ground state.", "At its size, the gap in r²SCAN is typically 20 to 40% too narrow, by our tests, and can be under half the real one."]}, "run_times": {"this_property": ["HSE06 single point (12 atoms, 32 k-points): 17 s on 16 vCPUs (Intel Xeon).", "HSE06 DFPT permittivity and Born charges with their ground state (12 atoms, 32 k-points, 384-point non-uniform k-mesh for the field's response in a reduced basis, 3×3×3 k-mesh for the exact exchange in that response): 22 min on 32 vCPUs (Intel Xeon).", "Together these used 12 vCPU-hours."]}}